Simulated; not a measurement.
{"material": "amorphous Zn₃₉Sn₃₇In₂₄ oxide", "family": "amorphous oxide semiconductors", "design": {"base": "Zn", "second": "Sn", "second_percent": 37, "third": "In", "third_percent": 24, "fourth": null, "fourth_percent": 0}, "nominal_atomic_percent": {"In": 9.64, "O": 59.84, "Sn": 14.86, "Zn": 15.66}, "method": "One cell of this glass, which learned potentials quenched from the melt and DFT then relaxed. One cell's values scatter about the glass's. Springs kept the hot anions from pairing. So fast a quench leaves more disorder than a real glass has, and the composition may really crystallise or unmix. VASP then calculated the cells in r²SCAN+rVV10 at one k-point, without spin. A cell counts as relaxed if no force is over 0.15 eV/Å. A learned potential proposes how the ions follow a strain or a field, and directions in which it slides are pinned. That can leave one cell's modulus a fifth too high. The moduli are Voigt's averages, an upper bound. Neighbours are counted within 1.32 times the cation's usual distance to its three nearest anions, and their means are over the cations. The mean bond length averages each kind of bond's median. The formation energy is from the elements' crystals and molecules, whose runs had their own cutoff and k-meshes, with no correction. The electrons' responses are plain r²SCAN's. ε∞ is from our DFT code, by perturbation theory on a 3×3×3 mesh, with the cells as VASP had relaxed them. The ions' part of κ is VASP's, with Born charges from a finite field at one k-point. The spectrum is VASP's, of independent electrons on a 3×3×3 mesh, with the empty bands raised by HSE06's shift. Tauc's line is fitted where α is 30,000 to 200,000 per cm, and no gap is given where it ends well below the cells' lowest transitions. The index is at 633 nm, from our DFT code's ε∞, with that spectrum's dispersion.", "check_against_measurements": {"summary": "Against measurements on dense films and bulk glasses of oxides and oxynitrides, this method's mean error, and its root-mean-square error in a change, were: density 1% low and 5% (45 cases); Young's modulus 18% low and 21% (29 cases); index 1% high and 3% (34 cases); dielectric constant κ 3% low and 37% (76 cases); Tauc gap 13% low and 23% (31 cases, and 1 with no value). Over amorphous materials of all sorts, they were 1% high and 2% for 50 bond lengths, and 1% high and 13% for 53 coordination numbers. No formation energy or thermal conductivity was compared. Those cases had ε∞ from VASP's finite field at one k-point, so the index and κ with our DFT code's ε∞ haven't been compared with measurements.", "properties": {"density": {"bar": "met", "least_change_taken_as_resolved": "12%"}, "Young's modulus": {"bar": "missed, with an error in a change of 21% (23% among films), against a bar of 11% and 64% for predicting no change", "least_change_taken_as_resolved": "26%"}, "refractive index": {"bar": "missed, with an error in a change of 4.1% among films, against a bar of 3.5% and 19% for predicting no change", "least_change_taken_as_resolved": "7%"}, "dielectric constant κ": {"bar": "missed, with an error in a change of 37% (45% among films), against a bar of 15% and 90% for predicting no change", "least_change_taken_as_resolved": "57%"}, "mean bond length": {"bar": "missed, with an error in a change of 2.7% among films, against a bar of 2% and 22% for predicting no change", "least_change_taken_as_resolved": "4%"}, "mean coordination number": {"bar": "missed, with an error in a change of 13% (15% among films), against a bar of 10% and 69% for predicting no change", "least_change_taken_as_resolved": "17%"}}}, "atoms_in_the_cell": {"In": 10, "O": 61, "Sn": 15, "Zn": 16}, "density_g_per_cm3": 6.636, "youngs_modulus_gpa": 115.024, "mean_coordination": 5.439, "mean_bond_length_angstrom": 2.092, "formation_energy_ev_per_atom": -1.734, "static_dielectric_constant": 18.484, "refractive_index": 2.177, "bulk_modulus_gpa": 110.307, "shear_modulus_gpa": 43.366, "electronic_dielectric_constant": 4.475, "hse06_gap_between_levels_at_gamma_ev": 1.991, "failures": [], "structure_from_the_learned_potential": {"cubic_cell_side_angstrom": 10.749, "positions_angstrom": {"In": [[0.951, 8.743, 9.634], [3.057, 10.244, 2.596], [7.445, 10.063, 6.343], [4.294, 7.382, 0.014], [2.237, 6.236, 7.808], [6.847, 4.874, 9.463], [7.954, 2.937, 6.983], [8.808, 10.587, 9.373], [5.055, 7.706, 3.37], [9.741, 5.861, 8.47]], "O": [[7.046, 1.449, 2.165], [4.234, 1.747, 9.016], [2.756, 7.775, 9.276], [10.301, 9.623, 0.176], [2.337, 2.483, 6.971], [3.225, 4.681, 8.92], [4.471, 0.47, 1.085], [9.119, 8.949, 2.536], [6.482, 3.931, 0.542], [9.376, 4.497, 6.939], [4.336, 4.915, 6.39], [0.342, 7.388, 7.982], [3.897, 1.127, 3.685], [1.562, 2.239, 9.735], [9.814, 9.719, 5.37], [0.002, 10.235, 8.346], [4.753, 2.287, 5.931], [3.114, 8.489, 1.416], [4.076, 9.334, 4.282], [5.205, 9.089, 9.668], [2.739, 5.824, 0.755], [7.805, 0.951, 7.682], [7.112, 6.278, 7.168], [10.603, 2.121, 7.629], [1.102, 1.982, 4.713], [8.51, 3.469, 9.601], [6.08, 8.983, 2.106], [5.54, 6.488, 9.285], [1.45, 5.037, 6.278], [9.628, 1.392, 0.146], [2.485, 10.213, 6.881], [8.487, 6.238, 1.906], [2.494, 10.486, 9.479], [0.902, 9.773, 3.063], [0.115, 7.156, 0.149], [7.772, 9.02, 10.581], [0.521, 4.709, 9.173], [1.745, 0.954, 1.511], [6.897, 8.494, 4.96], [6.166, 3.422, 8.098], [9.306, 2.109, 5.433], [3.388, 6.365, 3.579], [7.046, 0.439, 4.586], [9.554, 6.98, 5.183], [7.001, 0.844, 10.247], [0.463, 6.683, 2.876], [0.564, 3.894, 1.285], [8.431, 3.64, 2.364], [7.232, 3.544, 5.045], [8.306, 8.939, 7.876], [2.566, 3.96, 3.63], [5.26, 6.185, 1.607], [8.308, 6.484, 9.8], [3.785, 7.703, 6.94], [6.407, 6.016, 3.99], [1.313, 7.676, 5.15], [3.395, 3.254, 0.833], [5.341, 3.77, 2.991], [10.747, 4.394, 4.162], [9.745, 1.198, 3.03], [5.366, 10.367, 7.11]], "Sn": [[10.485, 8.326, 3.971], [9.043, 7.798, 0.743], [1.586, 5.746, 4.397], [10.625, 0.178, 1.607], [3.117, 1.353, 10.699], [1.909, 4.239, 10.503], [6.886, 5.035, 2.218], [7.866, 2.396, 0.526], [8.057, 2.145, 3.829], [0.152, 3.408, 6.017], [4.102, 3.297, 7.643], [1.473, 0.929, 7.971], [3.877, 9.393, 8.186], [7.674, 6.695, 5.361], [3.758, 4.804, 2.227]], "Zn": [[6.014, 1.138, 8.556], [5.378, 4.006, 5.025], [6.075, 10.09, 0.496], [10.542, 0.615, 4.812], [10.16, 8.77, 7.01], [2.995, 2.312, 4.971], [7.389, 9.681, 3.295], [10.347, 2.87, 9.456], [5.144, 1.829, 2.4], [2.792, 8.755, 5.535], [4.949, 0.371, 5.229], [1.599, 7.308, 1.459], [1.007, 2.878, 2.895], [7.009, 7.935, 9.033], [5.178, 6.375, 7.3], [10.046, 5.005, 2.31]]}}, "structure_relaxed_by_dft": {"cubic_cell_side_angstrom": 10.74, "positions_angstrom": {"In": [[0.952, 8.733, 9.623], [3.058, 10.236, 2.604], [7.433, 10.054, 6.345], [4.284, 7.375, 0.011], [2.244, 6.236, 7.783], [6.839, 4.879, 9.452], [7.941, 2.94, 6.977], [8.796, 10.588, 9.363], [5.052, 7.694, 3.371], [9.728, 5.862, 8.462]], "O": [[7.046, 1.438, 2.162], [4.216, 1.747, 9.008], [2.755, 7.77, 9.267], [10.312, 9.612, 0.182], [2.337, 2.484, 6.97], [3.22, 4.68, 8.91], [4.458, 0.465, 1.092], [9.119, 8.938, 2.536], [6.47, 3.93, 0.537], [9.366, 4.498, 6.926], [4.326, 4.924, 6.383], [0.347, 7.382, 7.972], [3.886, 1.13, 3.679], [1.55, 2.233, 9.727], [9.792, 9.698, 5.361], [10.739, 10.232, 8.341], [4.762, 2.291, 5.928], [3.11, 8.49, 1.41], [4.078, 9.321, 4.28], [5.206, 9.085, 9.667], [2.729, 5.819, 0.75], [7.804, 0.951, 7.672], [7.122, 6.239, 7.175], [10.591, 2.113, 7.615], [1.099, 1.971, 4.723], [8.494, 3.472, 9.589], [6.074, 8.972, 2.113], [5.534, 6.488, 9.279], [1.458, 5.024, 6.267], [9.612, 1.388, 0.151], [2.48, 10.21, 6.877], [8.477, 6.231, 1.906], [2.496, 10.477, 9.477], [0.91, 9.763, 3.069], [0.113, 7.138, 0.146], [7.774, 9.031, 10.583], [0.518, 4.7, 9.146], [1.734, 0.968, 1.519], [6.901, 8.469, 4.978], [6.155, 3.412, 8.101], [9.291, 2.102, 5.434], [3.391, 6.348, 3.575], [7.038, 0.435, 4.582], [9.557, 6.953, 5.167], [6.983, 0.855, 10.234], [0.467, 6.674, 2.872], [0.56, 3.889, 1.27], [8.421, 3.632, 2.357], [7.235, 3.561, 5.032], [8.296, 8.928, 7.878], [2.557, 3.945, 3.612], [5.259, 6.181, 1.598], [8.303, 6.486, 9.801], [3.788, 7.706, 6.933], [6.402, 6.006, 3.989], [1.315, 7.66, 5.153], [3.396, 3.251, 0.817], [5.336, 3.767, 2.986], [10.736, 4.384, 4.152], [9.757, 1.208, 3.034], [5.363, 10.362, 7.106]], "Sn": [[10.484, 8.313, 3.969], [9.036, 7.786, 0.741], [1.587, 5.733, 4.387], [10.616, 0.174, 1.611], [3.11, 1.354, 10.695], [1.899, 4.238, 10.482], [6.88, 5.032, 2.216], [7.852, 2.396, 0.521], [8.055, 2.142, 3.826], [0.152, 3.405, 6.012], [4.097, 3.298, 7.633], [1.474, 0.933, 7.967], [3.879, 9.392, 8.184], [7.678, 6.66, 5.363], [3.753, 4.794, 2.213]], "Zn": [[6.004, 1.15, 8.542], [5.374, 4.018, 5.015], [6.072, 10.089, 0.507], [10.533, 0.604, 4.828], [10.154, 8.766, 7.009], [2.997, 2.321, 4.958], [7.394, 9.663, 3.301], [10.326, 2.864, 9.44], [5.142, 1.829, 2.397], [2.778, 8.766, 5.529], [4.939, 0.37, 5.219], [1.598, 7.311, 1.458], [0.99, 2.849, 2.885], [6.995, 7.943, 9.042], [5.184, 6.382, 7.291], [10.038, 4.998, 2.298]]}}, "run_times": ["r²SCAN response to a field in our DFT code, 4 runs (102 atoms): 28 to 41 s each on one H100."]}